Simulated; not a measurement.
{"formula": "La2SiO5", "space_group": "C2/c", "property": "point defect", "of": {"defect": "interstitial O"}, "method": {"name": "r²SCAN supercell at one k-point, searched from several starting structures in PBEsol, corrected for its size, and set against HSE06's band edges", "program": "VASP 6.6.1, with our DFT code for the band edges and the permittivity, and pydefect 0.10.1 for the correction", "known_error": "This sort of defect wasn't checked systematically, but donors' levels deeper than 0.1 eV were 0.4 eV from measured ones on average, and anion vacancies' 0.6 eV; formation energies were 0.5 eV off for Schottky and Frenkel pairs, nearly all in halides, and a like calculation of neutral oxygen vacancies was 0.8 eV off."}, "notes": ["Charges from +2 to −2 were calculated, in a supercell of 96 atoms whose images lie 11.1 Å apart. There, at one mean-value k-point, away from Γ, VASP relaxed 18 defect structures with PBEsol, and then, with r²SCAN, the best at each charge that the defect held. A relaxation stops, often at its first step in the second functional, once it is predicted to gain under 4 meV more in the first or 8 meV in the second, and that gain is counted. One that runs out of steps may have up to 50 meV left. The size correction (after Kumagai and Oba) uses a static permittivity of 13 to 22 by axis.", "Each charge's spin was chosen at a k-point that splits degenerate levels, and in PBEsol unless another came close there, so a higher one may be the true one. Only its likeliest places were calculated, so a lower one may have been missed. Only the nearest neighbours are listed, so longer bonds may be left out.", "The remaining notes are on the crystal's structure and ground state.", "The gap in r²SCAN is typically 20 to 30% too narrow, by our tests."], "caution": "Some of these results are doubtful; see the notes after them.", "values": {"stable_charges": null, "transition_levels": null, "formation_energy_with_fermi_level_at_valence_band_top_eV": null, "formation_energy_with_fermi_level_in_mid_gap_eV": null}, "structure": {"cell": {"a": 14.846, "b": 7.052, "c": 11.072, "beta": 121.6}, "sites": [["La", "8f", 0.0369, 0.2495, 0.4628], ["La", "8f", 0.1461, 0.1235, 0.8313], ["Si", "8f", 0.1787, 0.4153, 0.3126], ["O", "8f", 0.0167, 0.0891, 0.8947], ["O", "8f", 0.0964, 0.5143, 0.1589], ["O", "8f", 0.118, 0.2203, 0.3124], ["O", "8f", 0.1913, 0.4448, 0.9386], ["O", "8f", 0.2067, 0.13, 0.6649]], "relaxed_in": "r²SCAN", "starting_structure": "a calculated one from the Alexandria database"}, "ground_state": {"method": "r²SCAN", "program": "our DFT code", "energy_above_hull_meV_per_atom": 23, "magnetic_order": "none"}, "notes_on_the_results": {"notes": ["The band edges are HSE06's, by our DFT code, 6.3 eV apart. Aligned by the mean electrostatic potential, HSE06's valence-band top lies 0.73 eV below r²SCAN's, and its conduction-band bottom 0.41 eV above r²SCAN's, whose gap is 5.15 eV with the supercell's settings. Unless it is said below, a deep level stays put while those edges move, so its depth changes by that edge's shift.", "The defect's levels aren't settled, since at a charge of +2, 0 and −1 a run didn't finish or didn't settle.", "The study goes on without counting those runs of the defect, so none of the numbers below is settled. As the Fermi level rises through the gap, the defect's charge goes from +2 to +1, then 0, then −2. (+2/+1) lies 0.70 eV above the valence-band top and 5.58 eV below the conduction-band bottom. (+1/0) lies 1.08 eV above the valence-band top and 5.20 eV below the conduction-band bottom. (0/−2) lies 2.67 eV above the valence-band top and 3.61 eV below the conduction-band bottom. It takes more than one electron at once (negative U), and there the charge −1 lies 0.51 eV higher.", "At a charge of −2, it has 1 Si at 1.78 Å and 2 La at 2.40 to 2.63 Å, and 2 O atoms have moved 0.6 to 0.7 Å away from it. At a charge of 0, it has 1 O at 1.48 Å. At a charge of +1, with one unpaired electron and 79% of the atoms' spin on two O, it has 1 O at 1.37 Å. At a charge of +2, with two unpaired electrons and 68% of the atoms' spin on two O, it has 1 O at 1.29 Å.", "Formation energy, not settled: 0.78 eV with the Fermi level in mid-gap (−0.06 eV at the valence-band top and −5.50 eV at the conduction-band bottom), under the conditions of growth that favour the defect most, with a chemical potential, counted from the element at 0 K, of −1.10 eV for O, in equilibrium with O₂ gas at 1000 K and 1 bar. Under the conditions that favour it least, it costs 3.86 eV more. Where the energy is below zero, the defect would form until it had moved the Fermi level.", "At a charge of +1 the defect can capture an electron from the conduction-band bottom, which frees 5.20 eV. Its luminescence isn't settled, since its levels aren't, so these numbers are only for information. The atoms then move, by 6.3 amu^½ Å in mass-weighted distance, and give 1.61 eV to phonons, so the emission peaks at 3.59 eV. Of that relaxation, 0.39 eV is the correction for the cell's size, mostly for the ions' polarisation beyond it. The motion and its forces are only those within the cell. By the forces that set off that motion, the phonons' mean energy is 65 meV, and so the Huang–Rhys factor is 25. That makes the band 0.76 eV wide at half its height in the cold, and 0.83 eV at 300 K. The two states' parabolas cross 2.0 eV up, which is the classical barrier to capture without light. Any error in HSE06's gap passes into these energies.", "At a charge of +2, 0 and −1 at least one starting structure didn't settle, or rearranged the whole cell, and is left out. Much of the conduction-band bottom lies on La, whose 4f levels r²SCAN misplaces, so the defect's levels are less sure than usual.", "The remaining notes are on the crystal's structure and ground state.", "The crystal lies 23 meV per atom above another structure of this formula, one from the Materials Project in space group P2_1/c."]}, "run_times": {"this_property": ["Our DFT code, r²SCAN single point (32 atoms, 24 k-points): 18 s on 4 vCPUs (AMD EPYC).", "Our DFT code, HSE06 single point with band energies (32 atoms, 12 k-points, bands at 1 k-point): 3.1 min on 16 vCPUs (AMD EPYC).", "Our DFT code, r²SCAN single point with band energies (32 atoms, 45 k-points, bands at 4 k-points): 12 s on 16 vCPUs (AMD EPYC).", "Our DFT code, r²SCAN DFPT Γ-point phonons, permittivity and Born charges with their ground state (32 atoms, 24 k-points, further k-points of its own for the field's response): 1.7 min on 16 vCPUs (AMD EPYC).", "pydefect, finite-size charge corrections, 15 runs: 2 to 3 s each on 4 vCPUs, summing to 34 s.", "Its runs, timed or not, include those on the perfect crystal, and any on an element, but not those behind its hull of competing phases."]}}